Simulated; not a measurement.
{"property": "core-level binding energies and their shifts (XPS)", "surface": "hydroxylated β-Ga₂O₃(010), with 5.8 terminal OH and 5.8 bridging OH per nm²", "species": "What this step leaves on the surface.", "step": "Oxidant's insertion, on hydroxylated β-Ga₂O₃(010), with 5.8 terminal OH and 5.8 bridging OH per nm²: first GaMe₃ binds at O–H and loses Me as CH₄; and in this step O₃ enters the grafted atom's bond to Me", "equation": "O–GaMe₂* + O₃ → O–GaMe(OOOMe)*", "notation": "A star marks what is bound to the surface. The atoms before a grafted atom count the surface's hydrogens that its ligands have taken, and it may be bonded to more. Me is methyl.", "molecules": ["GaMe₃, trimethylgallium (TMGa)", "O₃, ozone"], "structure_from": "r²SCAN+rVV10 in our DFT code relaxed it, after a search with a learned potential. In that functional the step's energy is -3.59 eV, where a negative one is downhill. That doesn't show that the step occurs, and the product may have lower forms.", "series": ["Core levels after a step on several surfaces: first GaMe₃ binds at X–H and loses Me as CH₄; and in this step O₃ enters the grafted atom's bond to Me, changing the surface", "Core levels after a step on hydroxylated β-Ga₂O₃(010), with 5.8 terminal OH and 5.8 bridging OH per nm²: first GaL₃ binds at O–H and loses L as HL; and in this step O₃ enters the grafted atom's bond to L, changing the ligand L"], "slab": "The slab was cut from the bulk crystal, with 6 planes, of which the lowest 2 are held. Water was split on it, at places that were sought with the learned potential PET-MAD and ranked in r²SCAN+rVV10. Its back has the same ending, which is held too. Here its cell has 91 O, 49 Ga, 37 H and 2 C in all, on 1.37 nm², which makes 0.73 of the added species per nm². The clean face is metastable, as a rearranged form of a slab of 168 atoms lies about 0.9 eV lower in r²SCAN+rVV10.", "definition": "A binding energy is the energy that takes one electron out of that atom's core shell, with the other electrons relaxed and the nuclei held, as in the main line of an X-ray photoelectron spectrum (XPS). It counts from the clean face's vacuum level, with the substrate's own lines held where they are on the clean face, as spectra are aligned in practice. A measured spectrum counts from the sample's Fermi level, and so lies several eV lower, so it's the distances between the lines here, the substrate's included, that compare with one. A shift is this line less the other, so that a positive one is a higher binding energy. Its initial-state part is the change in the depth of the shell's Kohn–Sham level without a hole, and its final-state part is the rest, which is negative where the hole is better screened. Satellites, multiplets and vibrations are left out.", "method": "Plane-wave PAW DFT in VASP 6.6.1, in r²SCAN, HSE06 and PBEsol, all on that one structure, with a cutoff of 450 eV, real-space projectors, Gaussian smearing of 0.05 eV, the Γ point, and the Coulomb kernel cut off across the vacuum. The PAW files are O, Ga_d, H and C. Each energy is the difference of two self-consistent total energies, with and without the hole (ΔSCF). The hole is spherical and has no spin, and the rest of the core is frozen. The runs have no spin. The electron leaves the slab. Our own classical correction turns the thin slab, with a hole in every cell, into a thick solid with one hole. It treats the hole as a charge in a layered dielectric (after Komsa and Pasquarello, Phys. Rev. Lett. 110, 095505, 2013), whose permittivity is the slab's own answer to a field in r²SCAN. With a hole the bands' fillings are held, with few or no empty bands, so VASP's warnings of too few bands and of their order are expected. The energy is minimised until a step gains under 3 meV, or for at most 16 steps (twice, if those still gain over 30), in PBEsol from the ground state's orbitals, and then in each other functional from the last one's. That aims at the state which grows out of the ground state, though where the hole pulls an empty level down, electrons can drift into it. Charges are Bader's, from critic2, and count the hole's own. They're only a rough guide to a shift, since a hole makes its atom's basin swell, and the border between two atoms of one element moves easily. So a species' gain of Bader electrons overstates what the hole draws from the slab, most of all where its atom is bonded to the surface. A bond here is a distance within about 0.4 Å of the sum of two covalent radii.", "scale": "The calculation gives only differences, so each functional is made to match one measured line of each element, which no shift depends on: Ga 2p3/2 at 1116.4 eV from the Fermi level in gallium (as given by the X-Ray Data Booklet), with HSE06 made to match r²SCAN on GaMe3 gas instead; O 1s at 539.9 eV in H2O gas (as given by Ozaki et al., 2016); C 1s at 290.84 eV in CH4 gas (as given by Wang and Chong, 2025). ", "known_errors": "Our lab check was on OH, water and small molecules on oxides, half of them on TiO₂. r²SCAN missed 14 measured shifts between two lines of one element in one sample by 0.30 eV on average, or 11% of their mean size (HSE06 by 0.31 eV and PBEsol by 0.29 eV), and by 1.1 at most, and had the right sign in 14 of the 14 of 0.2 eV or more. It missed 4 distances between lines of unlike elements by 0.34 eV on average, or 0.16% (HSE06 by 0.26 eV and PBEsol by 0.53 eV), and by 0.5 at most. That met our own marks. It had no case like this one, with such a species on this sort of substrate, so these values' errors may be larger. The scale of Ga is set in a metallic crystal, and carries over to other materials less well. On such scales r²SCAN's binding energies of gases were off from measurements by -0.1 to +0.1 eV for Sn, -1.2 to -0.3 eV for Ti, -1.1 to -0.3 eV for Cr, +0.3 to +0.4 eV for Fe and +0.2 to +0.9 eV for Co (at most 0.3%), and no other element was tested. A distance between such a line and another element's has that error too, and shifts between like compounds should be surer. On the molecules by which we chose the PAW files, r²SCAN's shifts differed on average from those of all-electron PySCF, whose whole core relaxes, by 0.04 eV for Ga (2%; 4 molecules; 0.29 eV in the final-state part alone), 0.03 eV for O (2%; 8 molecules; 0.05 eV in the final-state part alone) and 0.05 eV for C (1%; 10 molecules; 0.03 eV in the final-state part alone). In tests on a few insulators and semiconductors, a line moved by 0.03 eV on average and 0.16 at most with the holes twice as far apart, at the same coverage (21 holes, in PBEsol); by 0.03 eV on average and 0.10 at most with a thicker slab (9 holes, in PBEsol); by 0.01 eV on average and 0.08 at most with a finer k-mesh (15 holes, in PBEsol); by 0.03 eV on average and 0.13 at most with a cutoff of 600 eV and exact projectors (9 holes, in r²SCAN). Between our thin slabs of one compound, the distance of the substrate's own lines from each other varies by up to about 0.4 eV (0.7 in SrTiO₃). No shift of a surface species from a free molecule was checked against measurements, and such a one also has the error of the face's vacuum level. The lines are for this coverage, and include the field of the species in the other cells. In three PBEsol tests outside metals, a quarter of the coverage moved a line by 0.14 to 0.37 eV, or 14 to 27% of the species' change to the vacuum level. A line also depends on its structure: bonds 0.02 Å shorter moved one molecule's Hf 4f by 0.22 eV.", "substrate": {"about": "Its own lines are of a hole on one atom near the clean slab's middle, which is only 6 Å under its outermost atoms, moved by their initial-state shifts to the mean of that element's atoms there.", "binding_energy_eV": {"Ga 2p3/2": {"r²SCAN": 1122.49, "HSE06": 1122.66, "PBEsol": 1122.23}, "O 1s": {"r²SCAN": 535.74, "HSE06": 535.76, "PBEsol": 535.77}}, "standard_deviation_of_those_atoms'_levels_in_r²SCAN_eV": {"Ga": 0.1, "O": 0.19}, "electronic_permittivity_in_the_slab's_middle_in_r²SCAN": 3.8, "change_of_the_vacuum_level_from_the_clean_face's_in_r²SCAN_eV": -0.28}, "lines": [{"line": "Ga 2p3/2", "atom": "Ga1", "which_is": "Ga in C2H6GaO3, bonded to O and C, and to 2 O of the surface", "atoms_like_it_with_itself": 1, "bond_lengths_ang": {"O": [1.9], "C": [1.94], "surface O": [1.85, 1.93]}, "height_over_the_clean_face's_outermost_heavy_atom_ang": -0.1, "binding_energy_eV": {"r²SCAN": 1122.96, "HSE06": 1123.1, "PBEsol": 1122.73}, "shifts": [{"from": "the substrate's own line", "eV": {"r²SCAN": 0.48, "HSE06": 0.44, "PBEsol": 0.5}, "initial-state_part_in_r²SCAN_eV": 0.49, "final-state_part_in_r²SCAN_eV": -0.01}, {"from": "free GaMe3's Ga bonded to 3 C", "eV": {"r²SCAN": -0.19, "HSE06": -0.06, "PBEsol": -0.35}, "initial-state_part_in_r²SCAN_eV": 0.62, "final-state_part_in_r²SCAN_eV": -0.81}], "in_r²SCAN": {"bader_charge_without_and_with_the_hole_e": [1.69, 2.04], "species'_gain_of_bader_electrons_with_the_hole": 0.32, "correction_for_the_hole's_images_already_included_eV": 2.58}}, {"line": "O 1s", "atom": "O2", "which_is": "O in C2H6GaO3, bonded to O and Ga, and to Ga of the surface", "atoms_like_it_with_itself": 1, "bond_lengths_ang": {"O": [1.47], "Ga": [1.9], "surface Ga": [2.1]}, "height_over_the_clean_face's_outermost_heavy_atom_ang": -0.3, "binding_energy_eV": {"r²SCAN": 537.41, "HSE06": 537.58, "PBEsol": 537.37}, "shifts": [{"from": "the substrate's own line", "eV": {"r²SCAN": 1.68, "HSE06": 1.83, "PBEsol": 1.6}, "initial-state_part_in_r²SCAN_eV": 1.65, "final-state_part_in_r²SCAN_eV": 0.03}, {"from": "free O3's O bonded to O", "eV": {"r²SCAN": -4.33, "HSE06": -4.17, "PBEsol": -4.4}, "initial-state_part_in_r²SCAN_eV": -1.66, "final-state_part_in_r²SCAN_eV": -2.67}], "in_r²SCAN": {"bader_charge_without_and_with_the_hole_e": [-0.68, -0.42], "species'_gain_of_bader_electrons_with_the_hole": 0.24, "correction_for_the_hole's_images_already_included_eV": 2.62}}, {"line": "C 1s", "atom": "C3", "which_is": "C in C2H6GaO3, bonded to 3 H and Ga", "atoms_like_it_with_itself": 1, "bond_lengths_ang": {"H": [1.09, 1.09, 1.09], "Ga": [1.94]}, "height_over_the_clean_face's_outermost_heavy_atom_ang": 1.6, "binding_energy_eV": {"r²SCAN": 289.49, "HSE06": 289.55, "PBEsol": 289.51}, "shifts": [{"from": "free GaMe3's C bonded to 3 H and Ga", "eV": {"r²SCAN": -0.08, "HSE06": -0.04, "PBEsol": -0.17}, "initial-state_part_in_r²SCAN_eV": 0.9, "final-state_part_in_r²SCAN_eV": -0.98}], "in_r²SCAN": {"bader_charge_without_and_with_the_hole_e": [-0.41, -1.23], "species'_gain_of_bader_electrons_with_the_hole": 0.19, "correction_for_the_hole's_images_already_included_eV": 2.76}}, {"line": "O 1s", "atom": "O4", "which_is": "O in C2H6GaO3, bonded to 2 O", "atoms_like_it_with_itself": 1, "bond_lengths_ang": {"O": [1.41, 1.47]}, "hydrogen_bonds": ["accepted from O, 2.09 Å from the H"], "height_over_the_clean_face's_outermost_heavy_atom_ang": 0.5, "doubt": "Its energy was slow to settle, probably as electrons drifted into a level that the hole pulls down. So every functional's value may include some or all of that transfer, and a measured line may be split, or lie higher. ", "binding_energy_eV": {"r²SCAN": 539.77, "HSE06": 539.97, "PBEsol": 539.74}, "shifts": [{"from": "the substrate's own line", "eV": {"r²SCAN": 4.03, "HSE06": 4.22, "PBEsol": 3.97}, "initial-state_part_in_r²SCAN_eV": 3.59, "final-state_part_in_r²SCAN_eV": 0.44}, {"from": "free O3's O bonded to 2 O", "eV": {"r²SCAN": -7.53, "HSE06": -7.55, "PBEsol": -7.51}, "initial-state_part_in_r²SCAN_eV": -4.74, "final-state_part_in_r²SCAN_eV": -2.79}], "in_r²SCAN": {"bader_charge_without_and_with_the_hole_e": [-0.1, -0.02], "species'_gain_of_bader_electrons_with_the_hole": 0.27, "correction_for_the_hole's_images_already_included_eV": 2.64}}, {"line": "O 1s", "atom": "O5", "which_is": "O in C2H6GaO3, bonded to O and C", "atoms_like_it_with_itself": 1, "bond_lengths_ang": {"O": [1.41], "C": [1.43]}, "height_over_the_clean_face's_outermost_heavy_atom_ang": 1.9, "doubt": "Its energy was slow to settle, probably as electrons drifted into a level that the hole pulls down. So every functional's value may include some or all of that transfer, and a measured line may be split, or lie higher. ", "binding_energy_eV": {"r²SCAN": 538.82, "HSE06": 538.97, "PBEsol": 538.82}, "shifts": [{"from": "the substrate's own line", "eV": {"r²SCAN": 3.08, "HSE06": 3.22, "PBEsol": 3.05}, "initial-state_part_in_r²SCAN_eV": 2.33, "final-state_part_in_r²SCAN_eV": 0.75}, {"from": "free O3's O bonded to O", "eV": {"r²SCAN": -2.93, "HSE06": -2.78, "PBEsol": -2.96}, "initial-state_part_in_r²SCAN_eV": -0.98, "final-state_part_in_r²SCAN_eV": -1.95}], "in_r²SCAN": {"bader_charge_without_and_with_the_hole_e": [-0.54, -0.3], "species'_gain_of_bader_electrons_with_the_hole": 0.2, "correction_for_the_hole's_images_already_included_eV": 2.71}}, {"line": "C 1s", "atom": "C6", "which_is": "C in C2H6GaO3, bonded to 3 H and O", "atoms_like_it_with_itself": 1, "bond_lengths_ang": {"H": [1.09, 1.09, 1.09], "O": [1.43]}, "height_over_the_clean_face's_outermost_heavy_atom_ang": 2.0, "binding_energy_eV": {"r²SCAN": 291.14, "HSE06": 291.22, "PBEsol": 291.03}, "shifts": [{"from": "free GaMe3's C bonded to 3 H and Ga", "eV": {"r²SCAN": 1.56, "HSE06": 1.62, "PBEsol": 1.35}, "initial-state_part_in_r²SCAN_eV": 2.02, "final-state_part_in_r²SCAN_eV": -0.46}], "in_r²SCAN": {"bader_charge_without_and_with_the_hole_e": [0.42, -0.63], "species'_gain_of_bader_electrons_with_the_hole": 0.13, "correction_for_the_hole's_images_already_included_eV": 2.82}}, {"line": "O 1s", "atom": "O7", "which_is": "surface O bonded to H and Ga, and to Ga of the species", "atoms_like_it_with_itself": 1, "bond_lengths_ang": {"H": [0.97], "Ga": [1.96], "species Ga": [1.93]}, "height_over_the_clean_face's_outermost_heavy_atom_ang": -0.3, "binding_energy_eV": {"r²SCAN": 537.8, "HSE06": 537.83, "PBEsol": 537.69}, "shifts": [{"from": "the substrate's own line", "eV": {"r²SCAN": 2.06, "HSE06": 2.08, "PBEsol": 1.92}, "initial-state_part_in_r²SCAN_eV": 1.16, "final-state_part_in_r²SCAN_eV": 0.9}], "in_r²SCAN": {"bader_charge_without_and_with_the_hole_e": [-1.32, -0.82], "correction_for_the_hole's_images_already_included_eV": 2.51}}, {"line": "Ga 2p3/2", "atom": "Ga8", "which_is": "surface Ga bonded to 5 O, and to O of the species", "atoms_like_it_with_itself": 1, "bond_lengths_ang": {"O": [1.89, 1.9, 1.97, 1.97, 2.11], "species O": [2.1]}, "height_over_the_clean_face's_outermost_heavy_atom_ang": -1.8, "binding_energy_eV": {"r²SCAN": 1122.31, "HSE06": 1122.51, "PBEsol": 1122.05}, "shifts": [{"from": "the substrate's own line", "eV": {"r²SCAN": -0.18, "HSE06": -0.15, "PBEsol": -0.18}, "initial-state_part_in_r²SCAN_eV": -0.35, "final-state_part_in_r²SCAN_eV": 0.17}], "in_r²SCAN": {"bader_charge_without_and_with_the_hole_e": [2.0, 2.4], "correction_for_the_hole's_images_already_included_eV": 2.4}}, {"line": "O 1s", "atom": "O9", "which_is": "surface O bonded to 2 Ga, and to Ga of the species", "atoms_like_it_with_itself": 1, "bond_lengths_ang": {"Ga": [1.86, 1.91], "species Ga": [1.85]}, "height_over_the_clean_face's_outermost_heavy_atom_ang": -1.8, "binding_energy_eV": {"r²SCAN": 536.18, "HSE06": 536.22, "PBEsol": 536.21}, "shifts": [{"from": "the substrate's own line", "eV": {"r²SCAN": 0.44, "HSE06": 0.46, "PBEsol": 0.44}, "initial-state_part_in_r²SCAN_eV": 0.37, "final-state_part_in_r²SCAN_eV": 0.07}], "in_r²SCAN": {"bader_charge_without_and_with_the_hole_e": [-1.29, -0.78], "correction_for_the_hole's_images_already_included_eV": 2.4}}], "agreement_of_the_functionals": {"shifts_whose_sign_they_agree_on": 11, "shifts_whose_sign_they_disagree_on": 0, "other_shifts_within_0.1_eV_of_zero_in_one_or_more": 2, "their_mean_span": "0.16 eV, or 7% of the shifts' mean size"}, "clean_face's_top_atoms'_binding_energies_in_r²SCAN_eV": ["O bonded to H and Ga, 0.2 Å deep: 536.30", "O bonded to H and Ga, 0.6 Å deep: 536.90", "Ga bonded to 4 O, 1.6 Å deep: 1122.52", "O bonded to H and 2 Ga, 1.7 Å deep: 536.92", "Ga bonded to 5 O, 1.9 Å deep: 1122.60", "Ga bonded to 6 O, 3.2 Å deep: 1122.49", "O bonded to 3 Ga, 1.9 Å deep: 535.66", "O bonded to 4 Ga, 3.3 Å deep: 535.92", "Ga bonded to 4 O, 3.4 Å deep: 1122.70"], "structure": {"about": "In Å, with z along the outward normal. The atoms with lines are numbered, and the rest of the species and the slab's nearest atoms follow.", "cell_ang": [[11.595, 0.0, 0.0], [-2.913, 11.854, 0.0], [0.0, 0.0, 25.0]], "atoms": ["Ga1 0.00 0.00 0.00", "O2 -1.54 1.10 -0.19", "C3 -0.01 -1.00 1.66", "O4 -1.21 2.27 0.63", "O5 -1.58 2.02 1.97", "C6 -2.97 2.33 2.13", "O7 1.54 1.14 -0.24", "Ga8 -3.05 1.24 -1.65", "O9 0.03 -0.76 -1.69", "H -3.17 3.36 1.82", "H -3.13 2.22 3.21", "H -3.58 1.64 1.57", "H -0.54 -0.42 2.41", "H -0.54 -1.95 1.53", "H 1.00 -1.20 2.00", "H 1.47 1.99 0.23", "Ga -0.05 0.32 -3.20", "O -4.46 0.99 -0.42", "O -2.82 3.11 -1.77", "Ga 0.36 -2.63 -1.86", "Ga 2.66 1.24 -1.85", "O -4.20 1.20 -3.25", "O -2.76 -0.72 -1.66", "H -0.62 3.57 -0.90", "O -1.59 1.32 -3.18", "H 1.43 -2.84 0.39", "H -5.08 1.73 -0.46", "H -2.18 5.13 0.37", "O -4.09 4.97 0.09", "H -3.26 -1.22 -0.97", "H 2.55 -1.15 -0.98", "O 3.00 -0.63 -1.68", "O 1.70 -2.57 -0.50", "H -5.28 -0.19 -1.00", "O -0.10 3.28 -1.67", "O -1.22 -2.72 -3.19", "O 2.99 3.07 -1.74", "O 1.46 -2.60 -3.36", "O 1.53 1.22 -3.32"]}, "run_times": ["the ground state of a slab in VASP, in PBEsol and then r²SCAN and then HSE06, with its answer to a field (179 atoms): 5,315 s on 16 vCPUs (AMD EPYC).", "a core hole of a slab in VASP, in PBEsol and then r²SCAN and then HSE06, 9 runs (179 atoms): 2,181 to 4,760 s each on 16 vCPUs (AMD EPYC, Intel Xeon)."]}